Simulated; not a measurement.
{"formula": "Pa3Cu2Si4", "space_group": "C2/m", "property": "electric field gradients and quadrupole couplings", "method": {"name": "r²SCAN", "program": "dft", "known_error": "In our tests on 74 crystals, none a known magnet or with a U, 83 quadrupole couplings lay typically 10% from the measured ones, but small ones can be far off, and in four salts with nearly degenerate d orbitals Fe's Mössbauer splittings were mostly 1.6 to 3 times too large."}, "notes": ["The gradients are for atoms at rest. Vzz is the tensor's principal value of largest size. A coupling is the size of eQVzz/h, for the isotope's tabulated quadrupole moment Q (Stone, IAEA, INDC(NDS)-0833, 2021). A site's number counts its element's sites in the structure's order.", "Spin–orbit coupling is left out, which can move the gradients at and beside Pa. In our tests it moved some heavy elements' by next to nothing, and Bi's in Bi₂Se₃ by over half.", "The gradients are those of the magnetic state, whose order, uneven filling of the orbitals or slight distortion can give a site a gradient or an asymmetry that the structure's symmetry forbids. Where it makes a site's atoms differ, the largest is given. An NQR line leaves out the hyperfine field of that order, which would split it.", "The remaining notes are on the crystal's structure and ground state.", "Few compounds of Pa have been made, so a missing competing phase is likelier than usual.", "A partly filled 5f shell has several states in r²SCAN, and a calculation can end in one that is up to 0.1 eV per atom above the lowest, with another gap and another ranking of the magnetic orders. In our tests, r²SCAN's volumes for metals with moments on uranium, plutonium or americium ran from 6% too small to 15% too large.", "The ground state's moments on protactinium are the spins alone, without the orbital moments that spin–orbit coupling brings. The real moments on protactinium, and their order, may be quite different, and in many such metals they vanish.", "DFT can miss strong correlation in the 5f bands of protactinium, so the real states at the Fermi level may be quite different."], "caution": "Some of these results are doubtful; see the notes after them.", "values": {"sites": {"Pa1": {"Vzz_1e21_V_per_m2": null}, "Pa2": {"Vzz_1e21_V_per_m2": null}, "Cu": {"Vzz_1e21_V_per_m2": -1.62, "asymmetry": 0.36, "Vzz_axis": "at 84° to its shortest bond (to Si)", "isotope": "63Cu", "quadrupole_coupling_size_MHz": 8.63, "highest_NQR_line_MHz": 4.41}, "Si1": {"Vzz_1e21_V_per_m2": 1.98, "asymmetry": 0.18}, "Si2": {"Vzz_1e21_V_per_m2": 2.58, "asymmetry": 0.57}}}, "structure": {"cell": {"a": 10.598, "b": 3.987, "c": 7.974, "beta": 99.82}, "sites": [["Pa", "2a", 0, 0, 0], ["Pa", "4i", 0.3359, 0, 0.3289], ["Cu", "4i", 0.3864, 0, 0.7166], ["Si", "4i", 0.0604, 0, 0.39], ["Si", "4i", 0.2808, 0, 0.9413]], "relaxed_in": "r²SCAN", "starting_structure": "a calculated one from the Alexandria database"}, "ground_state": {"method": "r²SCAN", "program": "dft", "energy_above_hull_meV_per_atom": 0, "magnetic_order": "ferromagnetic"}, "notes_on_the_results": {"notes": ["In 10²¹ V/m², Vzz comes out as −7.22 (asymmetry 0.15) at Pa1 and +3.94 (asymmetry 0.71) at Pa2. That isn't given as a value, since the f shell may be partly filled, and this calculation can't be relied on for which of its orbitals are filled.", "By Löwdin's projections, Cu's d orbitals hold 9.59 electrons, and dxy + dx²−y² − (dxz + dyz)/2 − dz² is −0.05, with z along the axis of Vzz. These counts move charge from anions to cations, so they compare only between sites with like neighbours, and to about 0.03 electron. A positive imbalance makes Vzz more positive, but uneven p orbitals, which aren't counted, often outweigh it.", "At Si1 and Si2, a coarser mesh of k-points may change the gradient by up to a quarter, or by 0.04 × 10²¹ V/m² where it is small.", "The remaining notes are on the crystal's structure and ground state.", "DFT often gives a metal weak moments that the real one lacks, so this one's may not be real.", "The moments vanish in a run with spin–orbit coupling, so the magnetic order that is given may exist only without it."]}, "run_times": {"this_property": ["r²SCAN single point with electric field gradients, 2 runs (9 atoms, spin-polarised): 1.9 min (1,296 k-points) and 2.8 min (2,916 k-points) on 16 vCPUs.", "r²SCAN single point (9 atoms, 640 k-points, spin-polarised): 1.7 min on 16 vCPUs (Intel Xeon).", "Together these used 1.7 vCPU-hours."]}}